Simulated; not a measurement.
{"formula": "NaSbO3", "space_group": "R-3", "property": "Seebeck coefficient against doping and temperature", "of": {"carriers": "electrons"}, "method": {"name": "Boltzmann equation at a constant relaxation time, on r²SCAN's bands with spin–orbit coupling", "program": "The DFT code and BoltzTraP2 26.3.1", "known_error": "In our only tests with gaps over 1 eV in r²SCAN, on three oxides and TiCoSb, whose gaps reach 2.2 eV, it fell short of all 14 measured coefficients, typically by a third."}, "notes": ["BoltzTraP2 interpolated the bands from 117 k-points that symmetry leaves distinct, and misses further points near the edges by about 3 meV.", "Each mass is that of one parabolic band with as many electrons and the same conductivity or Seebeck coefficient.", "The values without an axis are for grains of all orientations side by side.", "While one sign of carrier conducts, the coefficient depends on how the relaxation time changes with energy, and not on its length. The second set of values has scattering in proportion to the density of states, which in doped crystals missed measurements by more, nearly always falling short, and sometimes had the wrong sign.", "The highest power factor is sought among the dopings of 10¹⁷ to 10²¹ per cm³ that give the coefficient the carriers' own sign, and leave the Fermi level within 0.5 eV of the gap.", "Doping only moves the Fermi level in the static crystal's bands, which is crude at 10²¹ per cm³. Phonon drag and polarons are left out, and whether the crystal can be so doped or so heated isn't calculated.", "The remaining notes are on the crystal's structure and ground state.", "The gap in r²SCAN is typically 20 to 30% too narrow, by our tests."], "caution": "Some of these results are doubtful; see the notes after them.", "values": {"net_doping_per_cm3": [1e+18, 1e+19, 1e+20, 1e+21], "seebeck_coefficient_microvolt_per_K": {"300 K": [-381, -193, -59, null], "600 K": [-472, -277, -110, null], "900 K": [-526, -330, -150, null]}, "seebeck_coefficient_with_scattering_by_density_of_states_microvolt_per_K": {"300 K": [-331, -150, -35, null], "600 K": [-421, -229, -72, null], "900 K": [-473, -278, -104, null]}, "seebeck_coefficient_by_axis_microvolt_per_K": {"a": {"300 K": [-381, -193, -59, null], "600 K": [-472, -278, -110, null], "900 K": [-527, -331, -151, null]}, "c": {"300 K": [-380, -192, -58, null], "600 K": [-470, -276, -107, null], "900 K": [-523, -327, -146, null]}}, "conductivity_over_relaxation_time_1e18_per_ohm_m_s": {"300 K": [0.067, 0.67, 6.2, null], "600 K": [0.065, 0.64, 6.1, null], "900 K": [0.062, 0.62, 5.9, null]}, "conductivity_over_relaxation_time_by_axis_1e18_per_ohm_m_s": {"a": {"300 K": [0.076, 0.75, 7.1, null], "600 K": [0.073, 0.73, 6.9, null], "900 K": [0.071, 0.7, 6.8, null]}, "c": {"300 K": [0.05, 0.49, 4.5, null], "600 K": [0.047, 0.47, 4.4, null], "900 K": [0.045, 0.45, 4.2, null]}}, "fermi_level_above_the_conduction_band_bottom_eV": {"300 K": [-0.05, 0.02, 0.18, null], "600 K": [-0.15, -0.03, 0.16, null], "900 K": [-0.28, -0.1, 0.14, null]}, "conductivity_mass_in_electron_masses": {"300 K": [0.42, 0.42, 0.45, null], "600 K": [0.44, 0.44, 0.46, null], "900 K": [0.45, 0.46, 0.48, null]}, "seebeck_mass_in_electron_masses": {"300 K": [0.42, 0.42, 0.43, null], "600 K": [0.42, 0.42, 0.43, null], "900 K": [0.43, 0.43, 0.44, null]}, "highest_power_factor_over_relaxation_time_1e10_W_per_m_K2_s": {"300 K": 2.7, "600 K": 7.5, "900 K": 13}, "doping_at_that_power_factor_per_cm3": {"300 K": 2e+19, "600 K": 7e+19, "900 K": 1e+20}, "seebeck_coefficient_at_that_power_factor_microvolt_per_K": {"300 K": -130, "600 K": -135, "900 K": -135}, "gap_of_these_bands_eV": 3.61}, "structure": {"cell": {"a": 5.313, "c": 15.901}, "sites": [["Na", "6c", 0, 0, 0.1396], ["Sb", "6c", 0, 0, 0.3393], ["O", "18f", 0.0102, 0.3881, 0.9295]], "relaxed_in": "r²SCAN", "starting_structure": "a measured one from the Crystallography Open Database"}, "ground_state": {"method": "r²SCAN", "program": "dft", "energy_above_hull_meV_per_atom": 0, "magnetic_order": "none"}, "notes_on_the_results": {"notes": ["The bands have a gap of 3.61 eV, against a gap of 3.61 eV without spin–orbit coupling.", "Within 0.3 eV of their bottom, the conduction bands have minima at Γ (one valley).", "A null Seebeck coefficient at one doping is where the Fermi level would lie over 0.5 eV beyond the gap, which wasn't calculated.", "The remaining notes are on the crystal's structure and ground state.", "Learned potentials relaxed some other structures of this formula and put them higher, and DFT didn't calculate them, so one may still be lower."]}, "run_times": {"this_property": ["r²SCAN+SOC single point with band energies, 3 runs (10 atoms, 81 k-points): from 8 s (bands at 56 k-points) to 10 s (bands at 73 k-points) on 16 vCPUs (AMD EPYC), summing to 27 s.", "BoltzTraP2, band interpolation and Boltzmann transport (10 atoms, 12 bands, 117 irreducible k-points): 8 s on 4 vCPUs (Intel Xeon).", "BoltzTraP2, band interpolation and search for valleys (10 atoms, 12 bands, 117 irreducible k-points): 3 s on 4 vCPUs (Intel Xeon).", "Together these used 7.9 vCPU-minutes."]}}